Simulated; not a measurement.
{"formula": "AgSb2Se4", "space_group": "C2/m", "property": "optical response and colour of a metal", "method": {"name": "r²SCAN+rVV10", "program": "dft", "known_error": "In our tests on 21 metals, its reflectance near 633 nm missed the measured one by 4 percentage points in the median, but by 19 to 28 in copper, TiN and AuAl₂, and in an earlier test by 38 in VN."}, "notes": ["The spectrum is that of independent particles, without local fields or spin–orbit coupling. The free electrons' damping isn't calculated, but taken as 0.1 eV. The transitions between bands are smeared by 0.1 eV, and their lifetimes, which would smooth peaks and dips, are left out.", "A reflectance is a flat surface's at normal incidence, and the colour is that of its mirror reflection in daylight. They and ε are means over polarisations. The film is free-standing and has that mean ε, and the sunlight is AM1.5G. The sphere is far smaller than the wavelength, and a value for a range is a mean over photon energy.", "The lowest plasmon is taken as the first energy at which ε₁ rises through zero with an ε₂ under 2, or under 5 if that zero is sharp. The strongest peak of energy loss can lie far higher. Over 8 eV ε₁ often grazes zero, so the plasmon can be many eV wide, and another zero could have counted. Its energy hasn't been tested against measurement."], "values": {"unscreened_plasma_energy_of_free_electrons_eV": 2.88, "least_unscreened_plasma_energy_over_polarisations_eV": 2.21, "polarisation_of_plasmon_and_onset": "in the direction in which the crystal conducts best", "lowest_plasmon_eV": 15.94, "interband_onset_eV": null, "reflectance_percent": {"450 nm": 51, "550 nm": 47, "633 nm": 42, "650 nm": 41}, "permittivity_at_633_nm": {"ε1": 20, "ε2": 8.0}, "interband_ε2": {"0.5 eV": 9.3, "0.75 eV": 4.2, "1 eV": 2.7, "1.25 eV": 2.8, "1.5 eV": 3.4, "2 eV": 8.7, "3 eV": 23, "5 eV": 7.7}, "colour_CIELAB": {"L*": 74, "a*": -1, "b*": -4, "C*": 5}, "sunlight_absorbed_by_an_opaque_piece_percent": 59, "daylight_through_a_10_nm_film_percent": 25, "width_of_hyperbolic_range_eV": 0.0, "absorption_of_a_small_sphere_in_water_um2_per_um3": {"400 to 700 nm": 6.2, "700 to 1350 nm": 2.7}, "mean_interband_ε2_from_800_to_2500_nm": 3.9}, "structure": {"cell": {"a": 14.802, "b": 3.938, "c": 6.773, "beta": 114.29}, "sites": [["Ag", "2a", 0, 0, 0], ["Sb", "4i", 0.2596, 0, 0.2636], ["Se", "4i", 0.1234, 0, 0.4663], ["Se", "4i", 0.3781, 0, 0.028]], "relaxed_in": "r²SCAN+rVV10", "starting_structure": "a calculated one from the Alexandria database"}, "ground_state": {"method": "r²SCAN+rVV10", "program": "dft", "energy_above_hull_meV_per_atom": 35, "magnetic_order": "none"}, "notes_on_the_results": {"notes": ["The free electrons' plasma energy is 2.88 eV (3.2 at 29° from c, 3.1 along b and 2.2 at 54° from a). The plasmon is given for light polarised in the direction in which the crystal conducts best. That polarisation's ε₁ first rises through zero at 0.88 eV, but with an ε₂ of 4.1 that is too damped to count as a plasmon. With such a loss a zero counts only if its width is under a fifth of its energy, and this one's width is 0.21 eV, which depends on the assumed damping. The lowest zero that is sharp, or has little loss, is the plasmon at 15.94 eV.", "Up to 8 eV, the mean ε₂ of the transitions between bands has a local peak of 24 at 3.2 eV. For light polarised in the direction in which the crystal conducts best, the ε₂ of the transitions between bands is already over 1 at 0.3 eV, the lowest energy that is looked at, so no onset is given. A clear window, in which it stays under 1 just above the plasmon, is looked for only where the plasmon lies under 5 eV.", "At 633 nm, depending on the polarisation, the reflectance runs from 39 to 45%, a contrast of 6 points.", "Between 0.5 and 5 eV, a small sphere of it in water absorbs with its most prominent peak at 0.84 eV, where its cross-section for each volume is 12 μm² per μm³ and ε is −2.3 + 5.1i for the polarisation that absorbs most. By 5 eV that cross-section has risen further, to 66. The sphere's plasmon needs ε₁ near −3.5 and a small ε₂.", "From 3.24 eV to 3.79 eV, ε₁ is negative for one polarisation and positive for another, and that is the widest of several such stretches. But to count as hyperbolic it has to be larger in size than ε₂ in both, and no such range is 0.05 eV wide. Within that stretch it comes nearest at 3.48 eV, where ε is −4.1 + 19i along c and 5.5 + 25i perpendicular to the bc plane."]}, "run_times": {"this_property": ["r²SCAN+rVV10 single point with independent-particle optics (7 atoms, 384 k-points, 107 bands, k·p interpolation between the k-points): 42 s on 16 vCPUs (AMD EPYC)."]}}